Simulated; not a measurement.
{"formula": "LaRu3B2", "space_group": "P6/mmm", "property": "surface energy and work function", "of": {"face": "(1 0 -1 0)", "termination": "half a plane of LaRu, with B at 1.61 Å beneath it as cut"}, "method": {"name": "r²SCAN on a slab", "program": "dft", "known_error": "In our r²SCAN tests, work functions were 0.2 eV too low on average and up to 0.7 (37 faces of 16 crystals), and five elements' mean surface energies within 21% of measurement; compounds' are untested."}, "notes": ["The surface stress is rough: in our test on one face of a metal, it went from 0.8 to 1.9 N/m with the mesh and the thickness.", "The cut leaves half of one plane on each side, and a face that ends in a whole plane can have very different values.", "The slab is bare and stoichiometric. A learned potential (PET-OMat) chose its cut and starting positions, from which r²SCAN relaxed it. A reconstruction may have been missed, and no other thickness was tried."], "values": {"surface_energy_J_per_m2": 2.13, "work_function_eV": 2.56, "tensile_surface_stress_averaged_over_directions_N_per_m": 1.2, "outer_atoms_move_out_from_slab_middle_A": {"Ru": -0.3, "La": -0.36}}, "structure": {"cell": {"a": 5.582, "c": 3.018}, "sites": [["La", "1a", 0, 0, 0], ["Ru", "3g", 0.5, 0, 0.5], ["B", "2c", "1/3", "2/3", 0]], "relaxed_in": "r²SCAN", "starting_structure": "a measured one from the Crystallography Open Database", "slab": {"atoms": 36, "thickness_A": 14.5, "surface_cell": {"a": 5.58, "b": 6.04, "gamma": 90.0}}}, "ground_state": {"method": "r²SCAN", "program": "dft", "energy_above_hull_meV_per_atom": 50, "magnetic_order": "none"}, "notes_on_the_results": {"notes": ["The cut breaks 35.6 La–Ru (3.17 Å), 17.8 La–B (3.22 Å), 17.8 Ru–Ru (2.79 to 3.02 Å), 11.9 Ru–B (2.21 Å) and 5.9 La–La (3.02 Å) bonds per nm², for the two new faces together.", "Another cut of this face gives 2.14 J/m², as the mean of its two sides."]}, "run_times": {"this_property": ["The learned potential PET-OMat, first guess at the structure, which DFT may not use (6 atoms): 9 s on 4 vCPUs (AMD EPYC).", "The learned potential PET-OMat, screening and relaxations of candidate slabs, 4 runs (at most 112 atoms): from 41 s (1 face) to 3.5 min (10 faces) on 16 vCPUs (AMD EPYC), summing to 6.6 min.", "r²SCAN relaxation in a fixed cell, 5 runs (cell with vacuum): from 23 s (30 atoms, 49 k-points, 5 steps) to 3.0 min (60 atoms, 28 k-points, 7 steps) on 16 vCPUs (AMD EPYC), summing to 5.7 min.", "r²SCAN relaxation in a fixed cell (36 atoms, 42 k-points, cell with vacuum, 8 steps): 4.8 min on 4 vCPUs (Intel Xeon 6975P-C).", "r²SCAN single point, 6 runs: from 20 s (12 atoms, 1,320 k-points) to 3.2 min (60 atoms, 60 k-points, cell with vacuum) on 16 vCPUs (AMD EPYC), summing to 6.2 min.", "r²SCAN single point, 4 runs: from 14 s (6 atoms, 2,200 k-points) to 49 s (12 atoms, 1,260 k-points) on 4 vCPUs, summing to 2.2 min.", "r²SCAN single point, 2 runs: 3 s (12 atoms, 1,344 k-points) and 5 s (60 atoms, 42 k-points, cell with vacuum) on one H100 GPU.", "Together these used 5.4 vCPU-hours and 8 s of an H100.", "These runs were for 6 cuts of its faces together."]}}